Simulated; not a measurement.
{"formula": "CoNiPd2As2", "space_group": "Ibam", "property": "relaxed structure and formation energy", "method": {"name": "r²SCAN", "program": "dft", "known_error": "On compounds other than oxides and halides in our tests, it missed measured formation enthalpies by 0.06 eV per atom and volumes by 1.6% on average. Its competing phases and elements may have used any of our builds. Put on one zero, their energies agreed within 0.13 meV per atom in nine of ten, but about one magnetic run in fifty ended in another state."}, "notes": ["A learned potential took the relaxation's first steps, and DFT finished it. No distortion of lower symmetry was looked for, except any that an order of spins or orbitals brings, so the crystal may be unstable against one.", "The hull is built from a list of measured and predicted phases of these elements, in the same method. Most of those were relaxed by a learned potential and then loosely by DFT, which in a few left the potential's cell as it was.", "In our tests the cohesive energies of 22 transition metals missed by 0.4 eV per atom on average, and a compound carries its elements' errors in proportion.", "The states at the Fermi level are averaged over about 0.1 eV.", "Our list of phases has no other structure of this formula, so none was compared.", "r²SCAN puts the magnetic metals Cr, Fe and Co too low in energy beside many of their compounds, so one that has been made can seem unstable, most of all where that element is among its competing phases. In our tests, the formation energies of CoSb, Co₂P, Zr₂Co, HfCo₂, FeGe, FeSi and Cr₃Si lay about 0.1 to 0.2 eV per atom above measured ones, but those of Pt's alloys with Cr or Fe (CrPt₃, FePt, FePt₃ and Fe₃Pt) lay about as far below."], "values": {"formation_energy_eV_per_atom": -0.297, "energy_above_hull_meV_per_atom": 20, "cohesive_energy_eV_per_atom": 4.18, "band_gap_eV": 0.0, "states_at_fermi_level_per_eV_per_atom": 0.41, "unenhanced_sommerfeld_coefficient_mJ_per_K2_per_mol_of_atoms": 0.96, "density_g_per_cm3": 9.57, "volume_Å3_per_atom": 13.89, "magnetic_order": "none", "dimensions_of_bonding": 3, "is_polar": false, "nearest_neighbours_Å": {"Co–As": 2.31, "Ni–As": 2.36, "Pd–As": 2.45}, "neighbours": {"Co": "4 As at 2.31 Å, 2 Ni at 2.62 Å, 2 Co at 2.65 Å and 4 Pd at 2.86 Å [CoAs₄ tetrahedron, angles 105 to 114°]", "Ni": "4 As at 2.36 Å, 2 Co at 2.62 Å, 2 Ni at 2.65 Å and 4 Pd at 2.83 Å [NiAs₄ tetrahedron]", "Pd": "5 As (1 at 2.45, 1 at 2.71 and 3 at 2.75 Å), 2 Ni at 2.83 Å, 2 Co at 2.86 Å and 4 Pd (2 at 3.13 and 2 at 3.15 Å)", "As": "2 Co at 2.31 Å, 2 Ni at 2.36 Å and 5 Pd (1 at 2.45, 1 at 2.71 and 3 at 2.75 Å)"}, "lowest_mixture_of_other_formulas": [{"formula": "NiPd2As2", "space_group": "Ibam", "share_of_atoms": 0.833, "formation_energy_eV_per_atom": -0.381, "structure_is_by_analogy": true}, {"formula": "Co", "share_of_atoms": 0.167}], "energy_above_that_mixture_meV_per_atom": 20}, "structure": {"cell": {"a": 5.247, "b": 12.009, "c": 5.291}, "sites": [["Co", "4a", 0, 0, 0.25], ["Ni", "4b", 0.5, 0, 0.25], ["Pd", "8j", 0.245, 0.3209, 0], ["As", "8j", 0.2408, 0.1171, 0]], "relaxed_in": "r²SCAN", "before_relaxation": {"source": "a calculated one from the Alexandria database", "space_group": "Ibam", "cell": {"a": 5.269, "b": 12.227, "c": 5.322}, "sites": [["Co", "4a", 0, 0, 0.25], ["Ni", "4b", 0.5, 0, 0.25], ["Pd", "8j", 0.2447, 0.3199, 0], ["As", "8j", 0.2407, 0.1178, 0]]}}, "notes_on_the_results": {"notes": ["Through its 4 As, Co shares edges with 2 Co, 2 Ni and 4 Pd, and corners with 4 Ni and 12 Pd. Through its 4 As, Ni shares edges with 2 Co, 2 Ni and 4 Pd, and corners with 4 Co and 12 Pd. Through its 5 As, Pd shares edges with 2 Co, 2 Ni and 8 Pd, and corners with 6 Co, 6 Ni and 4 Pd (Pd–As–Pd 148°).", "The formation energy is relative to ferromagnetic fcc Co (lower in r²SCAN than its usual form), ferromagnetic fcc Ni, fcc Pd (ferromagnetic in r²SCAN, unlike the real metal; the moments lower that metal by about 10 meV per Pd atom) and black As (not its usual form).", "The relaxed crystal is itself among the listed phases, one from Alexandria.", "No lower state came from starting with parallel or opposed spins."]}, "run_times": {"relaxation_and_ground_state": ["The learned potential PET-OMat, first guess at the structure, which DFT may not use (12 atoms): 8 s on 4 vCPUs (AMD EPYC).", "r²SCAN single point, 9 runs (12 atoms): from 18 s (200 k-points, light settings) to 61 s (200 k-points, spin-polarised, light settings) on 4 vCPUs (Intel Xeon), summing to 4.8 min.", "r²SCAN single point, 4 runs (24 atoms, spin-polarised, light settings): from 17 s (100 k-points) to 85 s (120 k-points) on 16 vCPUs, summing to 3.2 min.", "r²SCAN relaxation (12 atoms, 243 k-points, 6 steps): 35 s on 16 vCPUs (Intel Xeon).", "r²SCAN single point with band energies (12 atoms, 256 k-points, bands at 210 k-points): 15 s on 16 vCPUs (AMD EPYC).", "Together these used 85 vCPU-minutes."]}}